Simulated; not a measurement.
{"formula": "Ca2AgGa", "space_group": "Amm2", "property": "electric field gradients and quadrupole couplings", "method": {"name": "r²SCAN", "program": "dft", "known_error": "In our tests on 74 crystals, 83 quadrupole couplings of various elements lay typically 10% from the measured ones, and within 25% four times in five, though small ones can be far off."}, "notes": ["The gradients are for atoms at rest. Vzz is the tensor's principal value of largest size. A coupling is the size of eQVzz/h, for the isotope's tabulated quadrupole moment Q (Stone, IAEA, INDC(NDS)-0833, 2021). A site's number counts its element's sites in the structure's order."], "caution": "Some of these results are doubtful; see the notes after them.", "structure": {"cell": {"a": 4.693, "b": 4.01, "c": 11.213}, "sites": [["Ca", "2a", 0, 0, 0], ["Ca", "2b", 0.5, 0, 0.2892], ["Ag", "2a", 0, 0, 0.7062], ["Ga", "2b", 0.5, 0, 0.5765]], "relaxed_in": "r²SCAN", "starting_structure": "a calculated one from the Materials Project"}, "values": {"sites": {"Ca1": {"Vzz_1e21_V_per_m2": 0.93, "asymmetry": 0.39, "isotope": "43Ca", "quadrupole_coupling_size_MHz": 0.919, "highest_NQR_line_MHz": 0.194}, "Ca2": {"Vzz_1e21_V_per_m2": -0.32, "asymmetry": 0.94, "isotope": "43Ca", "quadrupole_coupling_size_MHz": 0.32, "highest_NQR_line_MHz": 0.062}, "Ag": {"Vzz_1e21_V_per_m2": -13.4, "asymmetry": 0.68}, "Ga": {"Vzz_1e21_V_per_m2": 7.09, "asymmetry": 0.57, "Vzz_axis": "along b", "isotope": "69Ga", "quadrupole_coupling_size_MHz": 29.3, "highest_NQR_line_MHz": 15.4}}}, "ground_state": {"method": "r²SCAN", "program": "dft", "energy_above_hull_meV_per_atom": 46, "magnetic_order": "none"}, "notes_on_the_results": {"notes": ["By Löwdin's projections, Ga's p orbital along the axis of Vzz holds 0.78 electrons, and the two across it 1.01 each on average. These counts move charge from anions to cations, so they compare only between sites with like neighbours, and to about 0.03 electron. In our tests such counts followed large changes of a gradient, but not always those of about 10%.", "At Ca1, Ca2 and Ag, a coarser mesh of k-points may change the gradient by up to a quarter, or by 0.04 × 10²¹ V/m² where it is small.", "Where the asymmetry is near 1, Vzz's sign and axis say little."]}, "run_times": {"this_property": ["r²SCAN single point with electric field gradients, 2 runs (4 atoms): 18 s (3,900 k-points) and 39 s (9,600 k-points) on 16 vCPUs (AMD EPYC).", "r²SCAN single point (4 atoms, 1,944 k-points): 55 s on 4 vCPUs (AMD EPYC).", "Together these used 19 vCPU-minutes."]}}